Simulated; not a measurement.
{"material": "amorphous SiO₂/largely crystalline HfO₂ with an oxide layer of 75% Gd and 25% Lu", "family": "dipole layers between amorphous silica and largely crystalline hafnia", "design": {"dopant": "Gd", "codopant": "Lu", "share": 25}, "added_cations_1e14_per_cm2": {"Gd": 5.44, "Lu": 1.81}, "method": "Learned potentials made this structure. NEP89 quenched the two films, and PET-MAD relaxed them, and then, with every mass set to 25 u, melted the middle of the stack at 5000 K, held it at 3200 K for 4.5 ps, cooled it to 1400 K in 9 ps and then to 100 K, and relaxed it. r²SCAN in VASP at 420 eV (PAW, Γ point, dipole correction) then relaxed it for up to 12 steps, towards 0.12 eV/Å. Atoms tagged 0 stayed where the potentials put them, and those tagged 2 moved as one body. A threshold shift is the vacuum step of a blank, which is the same stack with a layer of HfO₂, less this stack's. The learned potential is poor for open 4f shells, so it melted Y in place of Gd, and only the DFT relaxation tells the two apart. There Gd is trivalent, with its 4f electrons held in the core, so their levels are left out of the gap. Our DFT code has no PAW file of Eu, Gd or Yb with 4f in the core, so VASP calculated these cells. The undoped ones are our DFT code's.", "check_against_measurements": "This method missed its check: for six elements, differences between mean shifts were 0.32 V off, where 0.25 was allowed and predicting no change gives 0.44. That supports a large change's direction, and not its size. The other quantities are unchecked. Measured with Gd alone, in other stacks: about −0.35 V from a cap of unknown dose, though +0.11 V without the gate's silicon overlayer (Caraveo-Frescas et al., Applied Physics Letters, 2012). No measured shift was compared for Lu.", "limits": "There is no silicon channel, gate metal or fixed charge, and the layer was put at the interface by hand. The potentials have no explicit long-range electrostatics. PET-MAD's energies favour large dipoles more than r²SCAN's do, so it probably exaggerates differences between layers. The slab's free faces can set its gap. The melt's height is fixed by an assumed volume for each oxide, which the added thickness mostly repeats.", "note": "This is one small glass. Its step scatters from glass to glass by 0.6 to 1.2 V, depending on the layer, so only the mean of many is a prediction. A state's shares are of its weight inside VASP's PAW spheres, and another division would give other shares.", "zero_of_the_shifts": "The blank only adds HfO₂ to HfO₂, which should shift nothing, yet its vacuum step lies 0.26 ± 0.05 V from that of the stack with no layer, for an unknown cause. So the zero of these shifts is unsure by about that much, and those from the blank were mostly more negative than the measured ones.", "threshold_shift_of_all_cells_V": {"mean": -0.464, "standard_error": 0.085, "cells": 128, "mean_from_the_stack_with_no_layer": -0.2}, "r2SCAN": {"vacuum_step_hafnia_less_silica_eV": -1.714, "slab_gap_eV": 4.123, "highest_filled_state_shares": {"O": 0.92, "Si": 0.0, "Hf": 0.08, "Gd": 0.0, "Lu": 0.0}, "lowest_empty_state_shares": {"O": 0.19, "Si": 0.0, "Hf": 0.66, "Gd": 0.13, "Lu": 0.02}, "threshold_shift_V": 0.623, "largest_force_left_eV_per_angstrom": 0.234, "dopants": {"Gd": {"effective_coordination_number": 5.57, "oxygen_bond_angstrom": 2.301, "share_of_its_oxygens_on_Si": 0.47, "share_of_its_oxygens_on_Hf": 0.76}, "Lu": {"effective_coordination_number": 5.43, "oxygen_bond_angstrom": 2.222, "share_of_its_oxygens_on_Si": 0.58, "share_of_its_oxygens_on_Hf": 0.42}}, "Si_O_Si_bridges": 38, "oxygens_on_one_Si": 20, "O_O_bonds": 0}, "structure_from_the_learned_potentials": {"cell_angstrom": [10.5, 10.5, 29.0], "elements": "O O O Si O O Si Si O O O O O O Si O O Si Si O O O Si O O Si Si Si Si O O O Si Si O O O O O O O O O Si O Si O O O O O O Si Si Si O Si O Si O Si O O Si O Si Si O O O O O O O Hf Hf O O O Hf O O O Hf O Hf Hf O O O O Hf O Hf O O Hf O Hf O Hf O O Hf O Hf O O O O O O Hf O O O O Hf Hf Hf O O O O O Hf O Hf O O O Hf Hf Hf O O Hf O Hf O O O O O O O Gd Gd Gd O O O O O O Lu Gd Gd O O Gd Lu O O", "tags": "01010100010011000111100111110000001010000111001100110011100000001111001121211112211112222111111121111222212212222111221122211112121121122122112111111111111111111111", "positions_angstrom": [[1.491, 1.993, 8.716], [2.384, 4.087, 10.308], [9.067, 2.102, 5.211], [6.231, 9.284, 10.343], [9.126, 8.83, 7.368], [1.262, 3.195, 13.52], [10.117, 4.784, 8.092], [3.852, 3.66, 6.379], [1.049, 8.034, 7.435], [5.057, 8.288, 10.036], [8.272, 7.332, 5.368], [5.706, 0.946, 7.937], [7.44, 1.729, 9.996], [0.422, 10.095, 8.962], [5.2, 6.271, 6.994], [8.322, 10.027, 5.173], [3.523, 3.583, 7.94], [1.328, 0.673, 9.734], [1.824, 4.722, 13.681], [7.145, 4.802, 13.426], [9.599, 8.593, 12.451], [2.605, 4.09, 5.467], [10.39, 8.672, 8.371], [2.752, 10.402, 10.144], [8.281, 6.388, 11.486], [7.615, 2.604, 11.383], [9.419, 9.03, 14.025], [7.071, 5.35, 11.861], [1.323, 4.971, 5.842], [8.034, 4.657, 5.564], [4.728, 7.453, 5.988], [4.507, 6.543, 8.441], [7.152, 0.854, 8.689], [3.943, 8.838, 6.284], [2.614, 7.423, 10.028], [4.949, 4.838, 6.29], [10.084, 4.697, 9.656], [9.481, 3.463, 7.388], [6.614, 1.457, 5.492], [8.233, 0.871, 7.47], [0.058, 4.29, 5.102], [7.116, 9.791, 9.129], [1.524, 5.32, 15.169], [3.802, 7.859, 9.086], [1.112, 4.947, 7.47], [1.286, 8.006, 5.822], [0.883, 1.347, 11.154], [3.949, 2.103, 10.088], [4.82, 10.1, 5.857], [6.773, 6.34, 7.255], [9.094, 2.784, 11.905], [9.647, 8.039, 9.793], [9.26, 3.594, 5.771], [5.319, 1.043, 6.347], [2.809, 2.964, 9.228], [3.973, 7.53, 13.314], [3.897, 0.739, 10.959], [9.29, 6.03, 7.453], [9.034, 8.709, 5.744], [0.013, 8.662, 5.094], [8.076, 6.075, 6.371], [2.578, 8.879, 5.434], [1.52, 6.485, 5.345], [8.101, 0.973, 5.847], [7.335, 8.754, 11.4], [3.554, 8.04, 14.811], [8.797, 7.919, 11.194], [3.993, 6.681, 15.636], [3.565, 8.89, 7.863], [4.25, 2.17, 5.951], [5.416, 0.026, 11.082], [0.095, 10.15, 14.442], [6.851, 5.398, 23.199], [5.889, 0.419, 19.96], [4.139, 5.635, 23.299], [5.535, 9.043, 19.197], [0.834, 10.407, 19.831], [2.883, 10.091, 17.579], [5.779, 1.323, 15.118], [4.255, 1.732, 23.339], [8.163, 0.284, 23.341], [7.965, 1.833, 18.037], [5.933, 10.153, 17.47], [8.816, 7.972, 19.387], [1.204, 5.483, 12.388], [6.92, 7.326, 22.513], [1.357, 3.591, 21.73], [5.217, 7.348, 23.732], [10.437, 3.516, 23.319], [5.271, 4.189, 15.181], [2.495, 0.95, 15.377], [5.285, 5.917, 14.036], [2.004, 8.321, 15.236], [9.779, 1.127, 19.355], [8.347, 1.307, 20.891], [2.357, 4.213, 20.012], [9.513, 9.106, 23.134], [0.15, 7.103, 19.698], [0.677, 5.108, 19.099], [8.628, 7.045, 17.585], [4.282, 0.546, 16.407], [7.979, 8.084, 23.906], [8.266, 6.208, 21.368], [9.129, 5.135, 22.893], [5.646, 1.982, 21.906], [0.45, 6.885, 16.166], [2.669, 2.142, 22.257], [4.849, 5.422, 21.484], [8.752, 9.83, 18.679], [2.285, 5.048, 22.736], [2.934, 0.024, 23.498], [8.438, 9.039, 21.424], [6.341, 3.904, 21.751], [5.58, 6.012, 11.936], [8.415, 1.984, 15.347], [3.232, 9.592, 21.099], [10.212, 6.795, 23.379], [4.128, 8.962, 22.969], [3.86, 5.774, 19.5], [6.897, 3.061, 14.635], [4.586, 3.683, 23.814], [5.447, 0.043, 23.459], [7.974, 3.322, 22.797], [10.309, 3.167, 18.908], [6.423, 3.682, 19.817], [6.154, 2.028, 18.803], [5.141, 5.387, 17.929], [9.34, 1.827, 22.676], [7.671, 4.335, 16.352], [0.161, 0.378, 23.286], [4.626, 2.236, 17.548], [1.225, 10.139, 16.341], [6.783, 0.142, 21.833], [6.962, 6.061, 17.028], [6.549, 6.826, 15.319], [2.832, 7.376, 23.195], [1.642, 0.246, 21.765], [0.66, 8.456, 17.392], [1.249, 6.853, 21.987], [5.754, 8.796, 21.566], [0.293, 1.892, 21.185], [0.066, 5.084, 21.226], [0.791, 8.822, 22.102], [2.556, 6.864, 20.508], [2.349, 5.751, 18.024], [3.61, 0.821, 12.55], [1.542, 1.089, 13.302], [2.035, 8.628, 19.219], [5.928, 10.469, 13.454], [9.707, 7.689, 14.912], [6.809, 7.602, 19.232], [3.443, 4.836, 13.471], [7.021, 4.059, 10.908], [4.466, 9.411, 15.025], [10.417, 5.212, 17.223], [0.361, 3.701, 11.26], [3.219, 5.918, 11.388], [9.472, 3.202, 16.846], [7.965, 9.695, 14.436], [6.758, 2.01, 12.7], [3.577, 4.718, 16.44], [8.073, 0.169, 16.572], [4.11, 7.781, 18.856], [10.31, 0.868, 17.158]]}, "structure_after_r2SCAN": {"cell_angstrom": [10.5, 10.5, 29.0], "elements": "O O O Si O O Si Si O O O O O O Si O O Si Si O O O Si O O Si Si Si Si O O O Si Si O O O O O O O O O Si O Si O O O O O O Si Si Si O Si O Si O Si O O Si O Si Si O O O O O O O Hf Hf O O O Hf O O O Hf O Hf Hf O O O O Hf O Hf O O Hf O Hf O Hf O O Hf O Hf O O O O O O Hf O O O O Hf Hf Hf O O O O O Hf O Hf O O O Hf Hf Hf O O Hf O Hf O O O O O O O Gd Gd Gd O O O O O O Lu Gd Gd O O Gd Lu O O", "tags": "01010100010011000111100111110000001010000111001100110011100000001111001121211112211112222111111121111222212212222111221122211112121121122122112111111111111111111111", "positions_angstrom": [[1.491, 1.993, 8.716], [2.346, 4.052, 10.295], [9.067, 2.102, 5.211], [6.199, 9.255, 10.285], [9.126, 8.83, 7.368], [1.223, 3.136, 13.431], [10.117, 4.784, 8.092], [3.852, 3.66, 6.379], [1.049, 8.034, 7.435], [4.993, 8.27, 10.054], [8.272, 7.332, 5.368], [5.706, 0.946, 7.937], [7.483, 1.685, 9.994], [0.39, 10.105, 8.939], [5.2, 6.271, 6.994], [8.322, 10.027, 5.173], [3.523, 3.583, 7.94], [1.302, 0.671, 9.697], [1.793, 4.654, 13.582], [7.094, 4.742, 13.329], [9.564, 8.57, 12.392], [2.605, 4.09, 5.467], [10.39, 8.672, 8.371], [2.721, 10.402, 10.112], [8.251, 6.363, 11.424], [7.599, 2.597, 11.346], [9.37, 8.943, 13.974], [7.046, 5.319, 11.772], [1.323, 4.971, 5.842], [8.034, 4.657, 5.564], [4.728, 7.453, 5.988], [4.507, 6.543, 8.441], [7.152, 0.854, 8.689], [3.943, 8.838, 6.284], [2.516, 7.44, 9.936], [4.949, 4.838, 6.29], [10.057, 4.683, 9.654], [9.481, 3.463, 7.388], [6.614, 1.457, 5.492], [8.233, 0.871, 7.47], [0.058, 4.29, 5.102], [7.093, 9.768, 9.082], [1.482, 5.235, 15.066], [3.764, 7.852, 9.064], [1.112, 4.947, 7.47], [1.286, 8.006, 5.822], [0.806, 1.357, 11.084], [3.95, 2.093, 10.056], [4.82, 10.1, 5.857], [6.773, 6.34, 7.255], [9.065, 2.803, 11.907], [9.648, 8.021, 9.767], [9.26, 3.594, 5.771], [5.319, 1.043, 6.347], [2.803, 2.954, 9.213], [3.922, 7.478, 13.184], [3.886, 0.726, 10.913], [9.29, 6.03, 7.453], [9.034, 8.709, 5.744], [0.013, 8.662, 5.094], [8.076, 6.075, 6.371], [2.578, 8.879, 5.434], [1.52, 6.485, 5.345], [8.101, 0.973, 5.847], [7.301, 8.721, 11.346], [3.509, 7.979, 14.687], [8.77, 7.89, 11.138], [3.952, 6.612, 15.495], [3.565, 8.89, 7.863], [4.25, 2.17, 5.951], [5.4, 0.019, 10.999], [0.025, 10.065, 14.4], [6.63, 5.412, 22.98], [5.702, 0.44, 19.76], [3.918, 5.649, 23.079], [5.284, 9.064, 19.022], [0.672, 10.463, 19.623], [2.811, 10.062, 17.438], [5.681, 1.284, 14.986], [4.034, 1.746, 23.119], [7.942, 0.297, 23.121], [7.856, 1.81, 17.862], [5.817, 10.185, 17.319], [8.595, 7.97, 19.252], [1.154, 5.437, 12.318], [6.699, 7.339, 22.293], [1.136, 3.605, 21.51], [4.996, 7.362, 23.512], [10.216, 3.529, 23.099], [5.222, 4.154, 15.075], [2.397, 0.945, 15.282], [5.238, 5.851, 13.929], [1.968, 8.27, 15.123], [9.6, 1.156, 19.164], [8.149, 1.297, 20.683], [2.139, 4.229, 19.796], [9.292, 9.119, 22.914], [-0.043, 7.133, 19.546], [0.478, 5.145, 18.909], [8.378, 6.907, 17.575], [4.181, 0.522, 16.25], [7.758, 8.097, 23.686], [8.045, 6.222, 21.148], [8.908, 5.148, 22.673], [5.425, 1.995, 21.686], [0.505, 6.85, 16.004], [2.448, 2.155, 22.037], [4.628, 5.436, 21.264], [8.626, 9.803, 18.466], [2.064, 5.061, 22.516], [2.712, 0.038, 23.278], [8.217, 9.052, 21.204], [6.12, 3.917, 21.531], [5.553, 5.975, 11.842], [8.31, 1.906, 15.187], [3.034, 9.617, 20.893], [9.991, 6.808, 23.159], [3.907, 8.975, 22.749], [3.651, 5.797, 19.306], [6.804, 2.994, 14.516], [4.365, 3.696, 23.594], [5.226, 0.056, 23.239], [7.753, 3.336, 22.578], [10.152, 3.194, 18.732], [6.288, 3.634, 19.622], [6.034, 2.002, 18.586], [4.984, 5.314, 17.815], [9.119, 1.84, 22.456], [7.544, 4.256, 16.237], [-0.06, 0.391, 23.066], [4.489, 2.243, 17.351], [1.121, 10.145, 16.248], [6.562, 0.156, 21.613], [6.797, 5.963, 16.908], [6.505, 6.766, 15.193], [2.611, 7.389, 22.975], [1.421, 0.259, 21.546], [0.497, 8.466, 17.193], [1.028, 6.866, 21.767], [5.532, 8.81, 21.346], [0.075, 1.912, 20.984], [-0.16, 5.087, 21.013], [0.57, 8.835, 21.882], [2.361, 6.853, 20.343], [2.157, 5.81, 17.823], [3.581, 0.769, 12.498], [1.465, 1.006, 13.197], [1.84, 8.617, 19.051], [5.903, 10.36, 13.356], [9.669, 7.577, 14.807], [6.585, 7.691, 19.116], [3.408, 4.764, 13.397], [7.013, 4.033, 10.807], [4.392, 9.366, 14.909], [10.279, 5.263, 17.032], [0.327, 3.668, 11.216], [3.174, 5.949, 11.317], [9.425, 3.195, 16.618], [7.92, 9.607, 14.385], [6.695, 1.993, 12.61], [3.474, 4.576, 16.304], [7.96, 0.144, 16.456], [3.929, 7.736, 18.67], [10.217, 0.878, 17.016]]}, "run_times": ["melt and quench of 2 cells with the learned potential PET-MAD, 64 runs (164 atoms): 1,991 to 5,593 s each on 4 vCPUs (AMD EPYC, Intel Xeon).", "r²SCAN relaxation in VASP, 128 runs (164 atoms): 2,190 to 6,919 s each on 16 vCPUs (AMD EPYC, Intel Xeon).", "a step, with no result as it stopped with an error, 8 runs: 3,705 to 4,633 s each on 16 vCPUs (AMD EPYC, Intel Xeon)."]}